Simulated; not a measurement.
{"formula": "CsReBr6", "space_group": "C2/c", "property": "Bader charges", "method": {"name": "r²SCAN+rVV10, with Bader's analysis of the density", "program": "our DFT code", "known_error": "In our tests on over 100 crystals, our DFT code's and VASP's mean charges of an element differed by 0.01 e in the median, and by about 0.3 e at most, in perchlorates, where our DFT code's match a calculation with all the electrons."}, "notes": ["A Bader charge is not an oxidation state: in a salt it's usually smaller, and in an alloy it also counts how the atoms share the space.", "Our own script averages the atoms' charges, and gives any maximum of the density on a bond between two like atoms of a non-metal or metalloid to those atoms.", "Electrons between the atoms, as in an electride, count as an atom's unless the density has a maximum there.", "The values leave out spin–orbit coupling.", "The remaining notes are on the crystal's structure and ground state.", "Without a U, r²SCAN+rVV10 can turn an insulating oxide or halide with moments into a metal.", "The magnetic orders were compared without spin–orbit coupling, which is strong on Re, and can change which is lowest.", "r²SCAN+rVV10 can give a metal moments that are too large, or that the real one lacks, and can choose the wrong order."], "values": {"mean_charges_e": {"Cs": 0.85, "Re": 1.57, "Br": -0.4}, "mean_basin_volumes_Å3": {"Cs": 35.6, "Re": 14.3, "Br": 33.1}}, "structure": {"cell": {"a": 12.308, "b": 6.46, "c": 12.754, "beta": 101.59}, "sites": [["Cs", "4e", 0, 0.0976, 0.25], ["Re", "4c", 0.25, 0.25, 0], ["Br", "8f", 0.0745, 0.3966, 0.8966], ["Br", "8f", 0.1494, 0.0657, 0.5366], ["Br", "8f", 0.2122, 0.4173, 0.1648]], "relaxed_in": "r²SCAN+rVV10", "starting_structure": "a calculated one from the Alexandria database"}, "ground_state": {"method": "r²SCAN+rVV10", "program": "our DFT code", "energy_above_hull_meV_per_atom": 12, "magnetic_order": "ferromagnetic"}, "run_times": {"this_property": ["Our DFT code, r²SCAN+rVV10 single point with Bader charges (16 atoms, 192 k-points, spin-polarised): 75 s on 16 vCPUs (Intel Xeon)."]}}